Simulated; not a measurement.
{"formula": "ScZr14Ta", "space_group": "Amm2", "property": "plasma frequency and Fermi velocity", "method": {"name": "r²SCAN", "program": "The DFT code and BoltzTraP2 26.3.1", "known_error": "In our tests on 28 metals, its plasma frequencies missed the measured ones by 13% in the median and were mostly too high, most of all in the magnets Fe and FeSn, at 1.7 and 2.6 times the measured."}, "notes": ["BoltzTraP2 interpolated the bands from 1815 irreducible k-points. The sums over the Fermi surface are at 300 K, without spin–orbit coupling. The plasma frequency is Drude's, unscreened. All electrons are taken to have one mean free path λ, which isn't calculated. Correlations that make electrons heavier are left out."], "structure": {"cell": {"a": 9.685, "b": 7.903, "c": 9.656}, "sites": [["Sc", "2a", 0, 0, 0], ["Zr", "2b", 0.5, 0, 0.006], ["Zr", "2b", 0.5, 0, 0.5647], ["Zr", "4c", 0.2287, 0, 0.2309], ["Zr", "4c", 0.2702, 0, 0.7762], ["Zr", "4d", 0, 0.2117, 0.7247], ["Zr", "4e", 0.5, 0.2074, 0.2797], ["Zr", "8f", 0.2448, 0.2143, 0.5027], ["Ta", "2a", 0, 0, 0.4406]], "relaxed_in": "r²SCAN", "starting_structure": "a calculated one from the Alexandria database"}, "values": {"plasma_frequency_eV": 2.19, "rms_fermi_velocity_1e5_m_per_s": 1.93, "resistivity_times_mean_free_path_1e-16_ohm_m2": 21.7, "lowest_plasma_frequency_eV": 1.59, "highest_plasma_frequency_eV": 2.44, "resistivity_times_mean_free_path_along_best_axis_1e-16_ohm_m2": 16.7, "resistivity_times_mean_free_path_along_worst_axis_1e-16_ohm_m2": 42.3}, "ground_state": {"method": "r²SCAN", "program": "dft", "energy_above_hull_meV_per_atom": 93, "magnetic_order": "none"}, "notes_on_the_results": {"notes": ["The plasma frequency is 2.44 eV along c, 2.43 along b and 1.59 along a, with a root mean square of 2.19. On their own k-mesh, these sums have 1.14 states per eV and atom at the Fermi level.", "The resistivity times λ is 16.7 × 10⁻¹⁶ Ω m² along b, 18.2 along c and 42.3 along a, with a harmonic mean of 21.7."]}, "run_times": {"this_property": ["r²SCAN single point with band energies, 10 runs (16 atoms, 144 k-points): from 15 s (bands at 42 k-points) to 4.0 min (bands at 908 k-points) on 16 vCPUs, summing to 15 min.", "BoltzTraP2, band interpolation and Boltzmann transport, 5 runs (16 atoms, 17 bands): from 3 s (125 irreducible k-points) to 32 s (1,815 irreducible k-points) on 4 vCPUs (AMD EPYC), summing to 52 s.", "Together these used 4.2 vCPU-hours."]}}